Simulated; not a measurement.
{"formula": "BaZnOS", "space_group": "Cmcm", "property": "an insulator's gap by self-consistent GW, the same whatever the starting functional", "method": {"name": "QSGW, starting from the crystal as relaxed in r²SCAN", "program": "VASP 6.6.1; our DFT code", "as_run": ["QSGW, by VASP on top of our DFT code's G₀W₀, on the structure that r²SCAN relaxed in our DFT code, without spin–orbit coupling or phonons. Starting from HSE06, the levels and orbitals are iterated in both G and the screening."], "by_quantity": ["band gap, least direct gap: QSGW"], "in_general": "Quasiparticle self-consistent GW iterates the levels and orbitals until they reproduce themselves, so it doesn't depend on the starting functional. Its screening lacks the attraction between electrons and holes and is too weak, so its gaps were 0.55 eV wider than measured ones on average over 154 crystals (Großmann and colleagues, 2025). Spin–orbit coupling and phonons, which both narrow gaps, are left out. Our DFT code calculates the first step and VASP the further cycles. Our own scripts extrapolate the first step in plane waves and k-points, add the cycles' change, corrected for their coarse mesh, and interpolate onto denser bands."}, "notes": ["QSGW, by VASP on top of our DFT code's G₀W₀, on the structure that r²SCAN relaxed in our DFT code, without spin–orbit coupling or phonons. Starting from HSE06, the levels and orbitals are iterated in both G and the screening."], "structure": {"cell": {"a": 3.954, "b": 12.904, "c": 6.124}, "sites": [["Ba", "4c", 0, 0.3926, 0.25], ["Zn", "4c", 0, 0.0971, 0.25], ["O", "4a", 0, 0, 0], ["S", "4c", 0, 0.6918, 0.25]], "relaxed_in": "r²SCAN", "starting_structure": "a measured one from the Crystallography Open Database"}, "values": {"band_gap_by_QSGW_in_eV": 4.86, "least_direct_gap_by_QSGW_in_eV": 5.04}, "notes_on_the_results": {"notes": ["Band gap by QSGW: 4.86 eV, indirect, from Γ to the zone-boundary point k = (0, 1, 0). The least direct gap is 5.04 eV, at Γ. Here k is in the reciprocal axes of the conventional cell.", "Between the two edge states HSE06 gives a gap of 3.41 eV, one step of GW from it gives 4.30 and QSGW gives 4.86."], "on_the_method": {"caveats": ["The numerical error is about ±0.12 eV, its largest part from the first step's extrapolations."], "uncertainty_of_the_calculation": {"band gap": "0.12 eV"}}}, "run_times": {"this_calculation": ["Our DFT code, G₀W₀@HSE06 quasiparticle energies with their ground state, 2 runs (8 atoms, 389 bands, 100 eV screening cutoff): 40 s (12 k-points) and 77 s (36 k-points) on 4 vCPUs (Intel Xeon).", "Our DFT code, G₀W₀@r²SCAN quasiparticle energies with their ground state, 3 runs (8 atoms, 6 k-points): from 12 s (389 bands, 100 eV screening cutoff) to 39 s (794 bands, 165 eV screening cutoff) on 4 vCPUs (Intel Xeon), summing to 70 s.", "Our DFT code, G₀W₀@r²SCAN quasiparticle energies with their ground state (8 atoms, 6 k-points, 1,529 bands, 260 eV screening cutoff): 23 s on 16 vCPUs (AMD EPYC).", "Our DFT code, r²SCAN single point with band energies, 2 runs (8 atoms, 60 k-points): 5 s (bands at 4 k-points) and 10 s (bands at 11 k-points) on 4 vCPUs."]}}